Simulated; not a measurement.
{"formula": "K2Nd(NO3)5·2H2O", "space_group": "Fdd2", "property": "surface energy and band edges", "of": {"face": "(0 0 1)", "terminations": ["2 O, with O2H2 at 0.11 Å beneath it as cut", "3 O, with 2 O at 0.17 Å beneath it as cut"]}, "method": {"name": "r²SCAN on a slab", "program": "our DFT code"}, "notes": ["The cut breaks 5.0 K–O (2.73 to 3.34 Å) and 5.0 Nd–O (2.59 to 2.67 Å) bonds per nm², besides 1.7 H···O (1.87 Å) hydrogen bonds, for the two new faces together.", "The slab's two sides differ, so its energy and stress are their means, and any pair of numbers is in the order of the terminations.", "The slab is bare and stoichiometric. A learned potential (PET-OMat) chose its cut.", "The remaining notes are on the crystal's structure and ground state.", "Nd is calculated as trivalent, with its 4f electrons held in the core, so their moment and levels are left out. Its PAW file is pslibrary's, regenerated with an added f projector that was set by agreement with VASP.", "The gap in r²SCAN is usually too narrow, but the 4f levels that are left out, above all Pr's and Tb's, can really lie inside a wide gap, and make the real one narrower still."], "caution": "Some of these results are doubtful; see the notes after them.", "structure": {"cell": {"a": 11.202, "b": 21.241, "c": 12.25}, "sites": [["K", "16b", 0.057, 0.1019, 0], ["Nd", "8a", 0, 0, 0.5156], ["N", "8a", 0, 0, 0.7678], ["N", "16b", 0.0106, 0.24, 0.3253], ["N", "16b", 0.0571, 0.0742, 0.3084], ["H", "16b", 0.0364, 0.3543, 0.9734], ["H", "16b", 0.0651, 0.141, 0.5558], ["O", "8a", 0, 0, 0.8685], ["O", "16b", 0.012, 0.3777, 0.0379], ["O", "16b", 0.0294, 0.2114, 0.7775], ["O", "16b", 0.0437, 0.4549, 0.2141], ["O", "16b", 0.0487, 0.4394, 0.8373], ["O", "16b", 0.0667, 0.2999, 0.8566], ["O", "16b", 0.0772, 0.1019, 0.2222], ["O", "16b", 0.1172, 0.232, 0.3407], ["O", "16b", 0.1101, 0.3085, 0.6219]], "relaxed_in": "r²SCAN", "starting_structure": "a calculated one from the Materials Project", "slab": {"atoms": 174, "thickness_A": 18.4, "surface_cell": {"a": 11.2, "b": 12.01, "gamma": 117.8}}}, "values": {"mean_surface_energy_J_per_m2": null, "ionisation_energy_eV": null, "electron_affinity_eV": null}, "ground_state": {"method": "r²SCAN", "program": "our DFT code", "energy_above_hull_meV_per_atom": 0, "magnetic_order_without_4f_moments": "none"}, "notes_on_the_results": {"notes": ["As cut, the slab has an electric field inside, from a polar cut or from charge that passes between its sides, and it wasn't relaxed. Another termination of this face needn't have one. Such a field tilts a slab's levels, and makes its energy depend on its thickness. So its figures are unreliable, and none is given as a value."], "on_the_method": {"known_error": "None applies, since it gives no value."}}, "run_times": {"this_property": ["The learned potential PET-OMat, first guess at the structure, which DFT may not use (58 atoms): 28 s on 4 vCPUs (Intel Xeon).", "The learned potential PET-OMat, screening and relaxations of candidate slabs, 5 runs: from 4.3 min (at most 128 atoms, 1 face) to 16 min (at most 200 atoms, 6 faces) on 16 vCPUs (AMD EPYC), summing to 47 min.", "Our DFT code, r²SCAN relaxation in a fixed cell, 4 runs (4 k-points, cell with vacuum): from 28 s (58 atoms, 6 steps) to 3.9 min (290 atoms, 7 steps) on 16 vCPUs (AMD EPYC), summing to 7.4 min.", "Our DFT code, r²SCAN single point, 17 runs: from 15 s (58 atoms, 4 k-points, cell with vacuum) to 9.2 min (174 atoms, 35 k-points, cell with vacuum) on 16 vCPUs (AMD EPYC), summing to 38 min.", "Our DFT code, r²SCAN single point (58 atoms, 16 k-points): 19 s on 4 vCPUs (AMD EPYC).", "Our DFT code, r²SCAN single point with band energies, 2 runs (cell with vacuum): 2.3 min (116 atoms, 9 k-points, bands at 20 k-points) and 6.3 min (290 atoms, 4 k-points, bands at 12 k-points) on 16 vCPUs (AMD EPYC).", "Our DFT code, r²SCAN single point with band energies, 2 runs (58 atoms, bands at 1 k-point): 34 s (9 k-points) and 39 s (12 k-points) on 4 vCPUs (AMD EPYC).", "Our DFT code, HSE06 single point with band energies (58 atoms, 9 k-points, bands at 1 k-point): 3.5 min on 16 vCPUs (AMD EPYC).", "Our DFT code, HSE06 single point (174 atoms, 1 k-point, cell with vacuum): 32 min on 32 vCPUs (AMD EPYC).", "Our DFT code, HSE06 single point (58 atoms, 4 k-points, cell with vacuum): 13 min on 16 vCPUs (AMD EPYC).", "Together these used 48 vCPU-hours.", "These runs were for 5 cuts of its faces together."]}}